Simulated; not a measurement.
{"formula": "CoP4", "space_group": "P2_1/c", "property": "orbital make-up of the electronic states", "method": {"name": "r²SCAN, with Löwdin's projections of the states", "program": "our DFT code", "known_error": "In our tests on 61 crystals, our DFT code and VASP agreed within 0.05 eV on a centre and 1 point on a share nine times in ten, but another choice of orbitals often changes a share by 10 to 60% of itself, and typically moves a centre by 0.1 eV, or by 0.3 for an early metal's d and 0.7 for a metal's p."}, "notes": ["Our DFT code projects the states on free atoms' orbitals, made orthogonal by Löwdin's method, and our own script averages over energy, so counts and shares are approximate.", "A shell's centre is the mean energy of the middle 80% of its filled states, over all its element's atoms, and its marks are the means around their 10% and 90% points. Its count includes its share of the bonds, so a formally empty shell has one too.", "Energies are from the Fermi level, and states are counted down to −12 eV, or −17 for P 3p. A shell may have gaps between its marks, so its centre is a mean and needn't be a level. Weight in a distant band can pull a mark far out, and the centre too.", "Densities of states are of both spins, and are converged to about 5%, except beside narrow peaks and in dips. Those at the Fermi level are averaged over about 0.1 eV, so beside a steep edge they take in its tail.", "The rest of the states lies in shells that aren't named, such as most elements' outer s, or in no orbital, as between the atoms. Most metals' empty p shells aren't projected on, so their neighbours' counts and shares take in part of that weight.", "The remaining notes are on the crystal's structure and ground state.", "r²SCAN puts the magnetic metals Cr, Fe and Co too low in energy beside many of their compounds, so one that has been made can seem unstable, most of all where that element is among its competing phases."], "caution": "The crystal's structure or ground state is in some doubt; see the notes after the results.", "structure": {"cell": {"a": 4.701, "b": 4.669, "c": 6.686, "beta": 100.18}, "sites": [["Co", "2a", 0, 0, 0], ["P", "4e", 0.21, 0.1902, 0.7486], ["P", "4e", 0.3755, 0.6571, 0.0797]], "relaxed_in": "r²SCAN", "starting_structure": "a calculated one from the Alexandria database"}, "values": {"filled_shells": {"Co 3d": {"electrons_per_atom": 7.9, "centre_eV": -2.57, "lower_mark_eV": -4.7, "upper_mark_eV": -1.4}, "P 3p": {"electrons_per_atom": 3.4, "centre_eV": -5.36, "lower_mark_eV": -11.3, "upper_mark_eV": -2.2}}, "states_at_the_fermi_level_per_eV_per_atom": 0.056, "mean_states_per_eV_per_atom_in_ranges_from_the_fermi_level": {"−1.5 to 0 eV": 0.19, "−0.3 to 0 eV": 0.12, "0 to 0.3 eV": 0.11, "0 to 1.5 eV": 0.4}, "shares_at_the_fermi_level_percent": {"P 3p": 45, "Co 3d": 34, "the rest": 21}, "states_at_the_fermi_level_per_eV_per_atom_of_its_element": {"Co 3d": 0.096, "P 3p": 0.032}}, "ground_state": {"method": "r²SCAN", "program": "our DFT code", "energy_above_hull_meV_per_atom": 102, "magnetic_order": "antiferromagnetic"}, "notes_on_the_results": {"notes": ["Within 1.5 eV of the Fermi level the density of states, per eV and atom and averaged over about 0.1 eV, is highest (0.60) at +1.00 eV. Unaveraged, it is under 0.002, as in a gap or a very light band, from about −1.18 to −0.98 eV.", "The remaining notes are on the crystal's structure and ground state.", "Only some starts reach its moments, and DFT often gives such a metal moments that the real one lacks, so this one's may not be real.", "The ground state's bands, in r²SCAN, touch or overlap only slightly, and that functional can close a real gap."]}, "run_times": {"this_property": ["Our DFT code, r²SCAN single point with density of states (20 atoms, 192 k-points, 980-point k-mesh for the density of states, spin-polarised): 59 s on 16 vCPUs (AMD EPYC)."]}}